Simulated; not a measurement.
{"formula": "BaLaMnSe3", "space_group": "Cmcm", "property": "band gap", "method": {"name": "HSE06, without phonons or spin–orbit coupling", "program": "dft", "known_error": "In our tests HSE06 left no gap in two magnets that are measured to have one of about 1 eV or more."}, "notes": ["The calculation keeps the crystal's symmetry, so it could miss a gap that needs orbitals or charges to order, or atoms to pair.", "The remaining notes are on the crystal's structure and ground state.", "Without a U, r²SCAN+rVV10 can turn an insulating sulfide or selenide with moments into a metal, as r²SCAN did GaV₄S₈ in our tests, though most such metals had no gap in HSE06 either.", "r²SCAN+rVV10 can give a metal moments that are too large, or that the real one lacks, and can choose the wrong order."], "caution": "The crystal's structure or ground state is in some doubt; see the notes after the results.", "structure": {"cell": {"a": 4.288, "b": 14.13, "c": 11.225}, "sites": [["Ba", "4c", 0, 0.2576, 0.25], ["La", "4a", 0, 0, 0], ["Mn", "4c", 0, 0.533, 0.25], ["Se", "4c", 0, 0.9307, 0.25], ["Se", "8f", 0, 0.3587, 0.5735]], "relaxed_in": "r²SCAN+rVV10", "starting_structure": "a calculated one from the Open Quantum Materials Database"}, "values": {"band_gap_eV": 0.0}, "ground_state": {"method": "r²SCAN+rVV10", "program": "dft", "energy_above_hull_meV_per_atom": 105, "band_gap_eV": 0.0, "magnetic_order": "ferromagnetic", "kind_of_order_is_decided_in_this_method": false}, "notes_on_the_results": {"notes": ["Neither spin has a gap at the Fermi level in HSE06.", "The remaining notes are on the crystal's structure and ground state.", "The magnetic order is undecided, since the lowest states are too close to rank with confidence."]}, "run_times": {"this_property": ["HSE06 single point with band energies (12 atoms, 81 k-points, bands at 12 k-points, spin-polarised): 2.4 min on 16 vCPUs (AMD EPYC).", "HSE06 single point with band energies (12 atoms, 81 k-points, bands at 12 k-points, spin-polarised): 86 s on 32 vCPUs (AMD EPYC).", "PBEsol+U single point, 2 runs (12 atoms, 10 k-points, spin-polarised): 11 to 12 s each on 4 vCPUs (AMD EPYC).", "PBEsol+U search for the lowest filling of the orbitals (12 atoms, 10 k-points, spin-polarised, light settings): 9 s on 4 vCPUs (AMD EPYC).", "Together these used 86 vCPU-minutes."]}}